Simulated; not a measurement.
{"formula": "CaNi2O4", "space_group": "C2/c", "property": "electric field gradients and quadrupole couplings", "method": {"name": "r²SCAN+U (U = 2.4 eV on Ni)", "program": "our DFT code", "known_error": "In our tests on 74 crystals, none a known magnet or with a U, 83 quadrupole couplings lay typically 10% from the measured ones, but small ones can be far off, and in four salts with nearly degenerate d orbitals Fe's Mössbauer splittings were mostly 1.6 to 3 times too large."}, "notes": ["The gradients are for atoms at rest. Vzz is the tensor's principal value of largest size. A coupling is the size of eQVzz/h, for the isotope's tabulated quadrupole moment Q (Stone, IAEA, INDC(NDS)-0833, 2021). A site's number counts its element's sites in the structure's order.", "The gradients are those of the magnetic state, whose order, uneven filling of the orbitals or slight distortion can give a site a gradient or an asymmetry that the structure's symmetry forbids. Where it makes a site's atoms differ, the largest is given. An NQR line leaves out the hyperfine field of that order, which would split it.", "The remaining notes are on the crystal's structure and ground state.", "In our tests on oxides, the gap in r²SCAN with a U missed measured ones by 0.5 eV on average, and was about as often too wide as too narrow.", "r²SCAN+U can choose the wrong magnetic order, or give one to a crystal that really has none."], "caution": "Some of these results are doubtful; see the notes after them.", "values": {"sites": {"Ca": {"Vzz_1e21_V_per_m2": 4.24, "asymmetry": 0.27, "isotope": "43Ca", "quadrupole_coupling_size_MHz": 4.19, "highest_NQR_line_MHz": 0.891}, "Ni1": {"Vzz_1e21_V_per_m2": -1.33, "asymmetry": 0.74, "isotope": "61Ni", "quadrupole_coupling_size_MHz": 5.19, "highest_NQR_line_MHz": 2.82}, "Ni2": {"Vzz_1e21_V_per_m2": -5.1, "asymmetry": 0.81, "isotope": "61Ni", "quadrupole_coupling_size_MHz": 20.0, "highest_NQR_line_MHz": 11.0}, "O1": {"Vzz_1e21_V_per_m2": -8.26, "asymmetry": 0.62, "Vzz_axis": "at 84° to its shortest bond (to Ni)", "isotope": "17O", "quadrupole_coupling_size_MHz": 5.11, "highest_NQR_line_MHz": 1.44}, "O2": {"Vzz_1e21_V_per_m2": 7.66, "asymmetry": 0.3, "Vzz_axis": "at 33° to its shortest bond (to Ni)", "isotope": "17O", "quadrupole_coupling_size_MHz": 4.74, "highest_NQR_line_MHz": 1.4}}}, "structure": {"cell": {"a": 7.713, "b": 8.817, "c": 5.886, "beta": 129.21}, "sites": [["Ca", "4e", 0, 0.3872, 0.25], ["Ni", "4a", 0, 0, 0], ["Ni", "4c", 0.25, 0.25, 0], ["O", "8f", 0.0158, 0.2125, 0.0001], ["O", "8f", 0.2338, 0.0368, 0.9062]], "relaxed_in": "r²SCAN+U (U = 2.4 eV on Ni)", "starting_structure": "a calculated one from the Materials Project"}, "ground_state": {"method": "r²SCAN+U", "program": "our DFT code", "energy_above_hull_meV_per_atom": 83, "magnetic_order": "antiferromagnetic"}, "notes_on_the_results": {"notes": ["By Löwdin's projections, O1's p orbital along the axis of Vzz holds 1.79 electrons, and the two across it 1.61 each on average; O2's p orbital along the axis of Vzz holds 1.57 electrons, and the two across it 1.73 each on average. These counts move charge from anions to cations, so they compare only between sites with like neighbours, and to about 0.03 electron. In our tests an imbalance of under 0.2 electron followed the gradient poorly.", "The gradient at Ni1 and Ni2 is less sure than the known error says. In our repeats of gradients over 0.3 × 10²¹ V/m² that passed our other checks, our DFT code's and VASP's sizes differed by over a quarter at 17 of 48 sites of Ni and 12 of 44 of Ir, against 4% of all others.", "Where the asymmetry is near 1, Vzz's sign and axis say little.", "The remaining notes are on the crystal's structure and ground state.", "The crystal's relaxation began in space group P-1 with 14 atoms in the primitive cell, and ended within 0.03 Å of the higher symmetry of space group C2/c.", "Another structure of this formula, one from the Materials Project in space group Pnma, lies 74 meV per atom below the crystal.", "The electrons with a U may settle in several states, and this is the lowest that a search found in this cell."]}, "run_times": {"this_property": ["Our DFT code, r²SCAN+U single point with electric field gradients (14 atoms, 294 k-points, spin-polarised): 47 s on 16 vCPUs (AMD EPYC).", "Our DFT code, r²SCAN+U single point (14 atoms, 294 k-points, spin-polarised): 71 s on 16 vCPUs (AMD EPYC).", "Together these used 31 vCPU-minutes."]}}